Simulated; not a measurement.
{"formula": "ZnBr2", "space_group": "I4_1/acd", "property": "electronic permittivity and Born charges", "method": {"name": "HSE06 perturbation theory, with the ions held, on the structure from r²SCAN+rVV10", "program": "dft", "known_error": "In our tests of HSE06 on 19 crystals without moments, the electronic permittivity was typically 2% from the measured one, and at worst 35% too low."}, "notes": ["The indices and the reflectance, at normal incidence, hold well below the gap and above the vibrations, and the polarisability is by Clausius and Mossotti's relation. A single permittivity is a mean over directions, and the single index and the reflectance follow from the mean electronic permittivity. The principal indices are listed lowest first, and the birefringence is their spread.", "Tensors have x along a and y in the plane of a and b, and a Born tensor is that of the atom at its site's listed position, with a row for each direction of the field. An element's sites are numbered in the structure's order.", "The structure's stability wasn't tested in HSE06.", "The remaining notes are on the crystal's structure and ground state.", "The gap of a halide in r²SCAN+rVV10 is typically 25 to 35% too narrow, by our tests."], "caution": "Some of these results are doubtful; see the notes after them.", "structure": {"origin_choice": 2, "cell": {"a": 11.204, "c": 21.837}, "sites": [["Zn", "32g", 0.1159, 0.1244, 0.3128], ["Br", "16d", 0, 0.25, 0.0042], ["Br", "16e", 0.2429, 0, 0.25], ["Br", "32g", 0.0082, -0.0015, 0.8755]], "relaxed_in": "r²SCAN+rVV10", "starting_structure": "a measured one from the Crystallography Open Database"}, "values": {"electronic_permittivity": 3.35, "refractive_index": 1.83, "principal_refractive_indices": [1.823, 1.823, 1.841], "birefringence": 0.018, "reflectance_below_the_gap": 0.086, "electronic_polarisability_Å3_per_formula_unit": 8.97, "electronic_permittivity_tensor": [[3.32, 0, 0], [0, 3.32, 0], [0, 0, 3.39]], "born_charges_e": [{"site": "Zn", "mean": 1.94, "tensor": [[1.84, 0.12, 0], [-0.23, 1.96, 0.1], [-0.17, 0.14, 2.03]]}, {"site": "Br1", "mean": -0.94, "tensor": [[-1.06, 0.57, 0], [0.43, -0.87, 0], [0, 0, -0.9]]}, {"site": "Br2", "mean": -1.03, "tensor": [[-0.83, 0, 0], [0, -1.13, -0.67], [0, -0.69, -1.12]]}, {"site": "Br3", "mean": -0.96, "tensor": [[-0.97, 0.04, -0.52], [-0.09, -0.89, -0.06], [-0.57, -0.02, -1.02]]}]}, "measured": ["Measured: refractive index 1.818 (at 589 nm)."], "ground_state": {"method": "r²SCAN+rVV10", "program": "dft", "energy_above_hull_meV_per_atom": 0, "magnetic_order": "none"}, "notes_on_the_results": {"notes": ["Those differ slightly, which adds to the error of any difference between the runs, and can by itself fail a check.", "The field's k-mesh was a little too coarse. So HSE06's response is corrected by two thirds of the change that r²SCAN shows from that mesh to a converged one, since HSE06's electronic permittivity changed by about that share in our tests. Uncorrected, the mean electronic permittivity is 3.33."]}, "run_times": {"this_property": ["HSE06 single point (48 atoms, 4 k-points): 2.7 min on 16 vCPUs (Intel Xeon).", "HSE06 DFPT permittivity and Born charges with their ground state (48 atoms, 4 k-points): 33 min on 32 vCPUs (Intel Xeon).", "r²SCAN DFPT permittivity and Born charges with their ground state (48 atoms, 4 k-points): 4.8 min on 16 vCPUs (Intel Xeon).", "r²SCAN DFPT permittivity and Born charges with their ground state (48 atoms, 2×2×2 k-mesh, further k-points of its own for the field's response): 49 s on 16 vCPUs (AMD EPYC).", "Together these used 20 vCPU-hours."]}}